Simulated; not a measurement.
{"formula": "FeSeCl7", "space_group": "P1", "property": "magnetic ordering temperature, exchange couplings and magnons", "method": {"name": "r²SCAN+U+rVV10 (U = 2.5 eV on Fe) fit to collinear orders' energies, with a classical Monte Carlo", "program": "The DFT code and UppASD 6.0.2", "known_error": "On oxides and fluorides with a U it was mostly too low, and came within a quarter of the measured ordering temperature for 7 of 9 in our first test but only 1 of 11 in a second, where it gave 0.1 to 2 times the measured one, and it was far too high for a ferromagnetic iodide."}, "notes": ["The couplings are from the energies of collinear orders, with the relaxed crystal held. 23 runs were made, in cells of up to 36 atoms. The k-meshes have 12 to 24 points.", "The Curie–Weiss temperature is much rougher than an ordering temperature, and can have the wrong sign where couplings compete.", "A coupling's neighbours are the number of such pairs that an atom of its first site has, on average.", "With the same couplings, quantum spins S would have mean-field and Curie–Weiss temperatures (S + 1)/S times as large as these classical ones.", "With a U the couplings and magnons may still be too strong. Classical spins order too low, which can hide that in the temperature.", "An element's sites are numbered as they come in the structure.", "The remaining notes are on the crystal's structure and ground state.", "In our tests on five chlorides and bromides, the gap in r²SCAN with a U was up to 1.5 eV too narrow.", "r²SCAN+U+rVV10 can choose the wrong magnetic order, or give one to a crystal that really has none."], "caution": "Some of these results are doubtful; see the notes after them.", "structure": {"cell": {"a": 6.281, "b": 8.143, "c": 9.666, "alpha": 85.2, "beta": 77.48, "gamma": 82.95}, "sites": [["Fe", "1a", 0, 0, 0], ["Fe", "1a", 0.2652, 0.4294, 0.4361], ["Se", "1a", 0.4577, 0.3916, 0.9554], ["Se", "1a", 0.6829, 0.8264, 0.4289], ["Cl", "1a", 0.0482, 0.6444, 0.5339], ["Cl", "1a", 0.1801, 0.3632, 0.2381], ["Cl", "1a", 0.1723, 0.5025, 0.8758], ["Cl", "1a", 0.222, 0.2193, 0.5894], ["Cl", "1a", 0.3467, 0.0579, 0.9491], ["Cl", "1a", 0.4285, 0.9244, 0.3152], ["Cl", "1a", 0.4841, 0.8082, 0.6411], ["Cl", "1a", 0.5687, 0.6193, 0.0018], ["Cl", "1a", 0.6104, 0.4901, 0.3883], ["Cl", "1a", 0.6817, 0.3559, 0.7534], ["Cl", "1a", 0.7822, 0.2159, 0.0941], ["Cl", "1a", 0.817, 0.0538, 0.4492], ["Cl", "1a", 0.9125, 0.9182, 0.8147], ["Cl", "1a", 0.9881, 0.7884, 0.1631]], "relaxed_in": "r²SCAN+U+rVV10 (U = 2.5 eV on Fe)", "starting_structure": "a measured one from the Crystallography Open Database"}, "values": {"curie_temperature_K": 4.1, "mean_field_temperature_K": 7.9, "curie_weiss_temperature_K": -8.4, "model_keeps_the_order": true, "magnon_bandwidth_meV": 0.81, "mean_spins_with_what_they_induce_μB": {"Fe1": 5.0, "Fe2": 5.0}, "chief_couplings": [{"pair": "Fe1–Fe2", "distance_Å": 6.25, "neighbours": 1, "spins": "opposed", "J_meV": -0.19}, {"pair": "Fe1–Fe2", "distance_Å": 6.3, "neighbours": 1, "spins": "opposed", "J_meV": -0.27}, {"pair": "Fe1–Fe2", "distance_Å": 6.43, "neighbours": 1, "spins": "opposed", "J_meV": -0.19}, {"pair": "Fe1–Fe2", "distance_Å": 7.24, "neighbours": 1, "spins": "opposed", "J_meV": -1.15}, {"pair": "Fe1–Fe2", "distance_Å": 7.36, "neighbours": 1, "spins": "opposed", "J_meV": -0.3}, {"pair": "Fe1–Fe1", "distance_Å": 8.14, "neighbours": 2, "spins": "parallel", "J_meV": -0.07}]}, "ground_state": {"method": "r²SCAN+U+rVV10", "program": "dft", "energy_above_hull_meV_per_atom": 19, "magnetic_order": "ferrimagnetic"}, "notes_on_the_results": {"notes": ["They are fitted to E = −Σ J e·e over pairs of unit vectors, so a positive J favours parallel spins. There are 11 couplings, out to 8.2 Å, which take in those of longer bonds. Of the couplings, 5 are too small to tell from none, and taken as none. The fit misses the energies by 0.04 meV per spin, where those energies span 2.1 meV per spin. So large a misfit could hide weak couplings that matter, so the results are rough.", "All of one atom's couplings add up to: Fe1 +1.96, Fe2 +2.10 meV. In such a sum each counts as positive where it favours this order. In the model, parallel spins lie 2.1 meV per spin above this order, with the structure held.", "In the model this order is stable against every small turn, so no spiral, canting or other order lies lower.", "The magnons are from linear spin-wave theory without anisotropy, and long waves travel at 0.66 km/s in the fastest direction and 0.17 in the slowest.", "The remaining notes are on the crystal's structure and ground state.", "Its opposed Fe moments are equal, as in an antiferromagnet, and it counts as ferrimagnetic only because no symmetry relates their sites."]}, "run_times": {"this_property": ["r²SCAN+U+rVV10 single point, 23 runs (spin-polarised): from 14 s (18 atoms, 24 k-points) to 49 s (36 atoms, 18 k-points) on 16 vCPUs (AMD EPYC), summing to 11 min.", "UppASD, classical Heisenberg Monte Carlo temperature scan with the model's ground state and spin waves (2 spins and 6 couplings per cell, supercells of some thousands of spins): 21 s on 16 vCPUs (AMD EPYC).", "Together these used 3.1 vCPU-hours."]}}